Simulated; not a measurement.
{"formula": "Bi2FeGaO6", "space_group": "P2_1/c", "property": "Bader charges", "method": {"name": "r²SCAN+U (U = 2.5 eV on Fe), with Bader's analysis of the density", "program": "our DFT code", "known_error": "In our tests on over 100 crystals, our DFT code's and VASP's mean charges of an element differed by 0.01 e in the median, and by about 0.3 e at most, in perchlorates, where our DFT code's match a calculation with all the electrons."}, "notes": ["A Bader charge is not an oxidation state: in a salt it's usually smaller, and in an alloy it also counts how the atoms share the space.", "Our own script averages the atoms' charges, and gives any maximum of the density on a bond between two like atoms of a non-metal or metalloid to those atoms.", "The values leave out spin–orbit coupling.", "The remaining notes are on the crystal's structure and ground state.", "In our tests on oxides, the gap in r²SCAN with a U missed measured ones by 0.5 eV on average, and was about as often too wide as too narrow.", "With spin–orbit coupling a gap in r²SCAN+U is usually too narrow, so it needn't be nearer the real one than the gap without.", "r²SCAN+U can choose the wrong magnetic order, or give one to a crystal that really has none."], "caution": "The crystal's structure or ground state is in some doubt; see the notes after the results.", "values": {"mean_charges_e": {"Bi": 1.97, "Fe": 1.91, "Ga": 1.99, "O": -1.31}, "mean_basin_volumes_Å3": {"Bi": 16.3, "Fe": 7.5, "Ga": 6.9, "O": 11.9}}, "structure": {"cell": {"a": 5.424, "b": 5.626, "c": 9.482, "beta": 124.83}, "sites": [["Bi", "4e", 0.2418, 0.0481, 0.7495], ["Fe", "2a", 0, 0, 0], ["Ga", "2d", 0.5, 0, 0.5], ["O", "4e", 0.1551, 0.1979, 0.4562], ["O", "4e", 0.2612, 0.7032, 0.4554], ["O", "4e", 0.3451, 0.0259, 0.2526]], "relaxed_in": "r²SCAN+U (U = 2.5 eV on Fe)", "starting_structure": "a calculated one from the Alexandria database"}, "ground_state": {"method": "r²SCAN+U", "program": "our DFT code", "energy_above_hull_meV_per_atom": 57, "magnetic_order": "antiferromagnetic"}, "notes_on_the_results": {"notes": ["The remaining notes are on the crystal's structure and ground state.", "Another structure of this formula, one from the Materials Project in space group P1, lies 35 meV per atom below the crystal.", "The ground state's band edges weren't searched for again with spin–orbit coupling, so its gap with that may be too wide."]}, "run_times": {"this_property": ["Our DFT code, r²SCAN+U single point with Bader charges (40 atoms, 96 k-points, spin-polarised): 2.4 min on 16 vCPUs (AMD EPYC)."]}}